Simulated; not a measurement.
{"formula": "Ba3FeN3", "space_group": "P6_3/m", "property": "vacancy", "of": {"defect": "Ba vacancy", "charge": 0}, "method": {"name": "r²SCAN supercell, relaxed in a fixed cell", "program": "dft", "known_error": "In 25 pure metals the vacancy's energy was 0.3 eV from the measured one on average and up to 1.1 eV off, and five vacancies other than O's in compounds with a gap were 0.2 to 1.1 eV too low; no alloy or metallic compound was checked, and of magnetic compounds only two oxides, whose O vacancies were 0.3 and 0.9 eV too high."}, "notes": ["It is in an antiferromagnetic supercell of 84 atoms that repeats every 11.1 Å.", "In the compound the chemical potential of Ba is at most its element's, and wherever it is lower, the vacancy costs less by as much.", "This functional tends to spread holes that may really be localised, with a distortion and a deep level, and no starting structure was made to localise a single one.", "Only the neutral defect was calculated, though in a crystal with a gap a charged one may cost less.", "The remaining notes are on the crystal's structure and ground state.", "r²SCAN can choose the wrong magnetic order, or give one to a crystal that really has none."], "caution": "Some of these results are doubtful; see the notes after them.", "values": {"formation_energy_with_its_atom_put_in_its_element_eV": 2.44, "the_same_with_no_atom_moved_eV": 3.27, "element_as": "bcc Ba (space group Im-3m)", "change_of_net_moment_muB": 1.9}, "structure": {"cell": {"a": 8.106, "c": 5.554}, "sites": [["Ba", "6h", 0.3634, 0.0836, 0.25], ["Fe", "2c", "1/3", "2/3", 0.25], ["N", "6h", 0.1293, 0.6822, 0.25]], "relaxed_in": "r²SCAN", "starting_structure": "a calculated one from the Materials Project"}, "ground_state": {"method": "r²SCAN", "program": "dft", "energy_above_hull_meV_per_atom": 0, "magnetic_order": "antiferromagnetic"}, "notes_on_the_results": {"notes": ["In the unrelaxed cell, electrons or holes crowd the bands, for which our own rough estimate has taken 0.24 eV off. Without such corrections, relaxing gains 1.03 eV.", "Relaxing moves the nearest atoms: 5 N by 0.14 to 0.25 Å outwards; 1 Fe by 0.10 Å outwards.", "The crystal's gap in r²SCAN is 0.28 eV, and the vacancy leaves 2.0 holes in the valence band or near it. Electrons or holes crowd the band of so small a cell, and an estimate of that, 0.05 eV, has been taken off the energy.", "A learned potential (PET-OMat) gave DFT its first guess, and found no other low minimum by pushing the atoms around this vacancy. Two further starting structures for DFT had a new bond between two of the vacancy's anions. Those gave no clearly lower form. Also relaxed: the same site from a starting structure with bonded anions, 2.24 eV higher (its largest move is N's 2.57 Å and its shortest new contact is N–N at 1.27 Å); the same site from a starting structure with bonded anions, 2.26 eV higher (its largest move is N's 1.62 Å and its shortest new contact is N–N at 1.28 Å).", "The remaining notes are on the crystal's structure and ground state.", "Calculated moments can open a gap as narrow as this crystal's in one that is really a metal, as r²SCAN's do in TaSe₂, though a real gap may also be wider."]}, "run_times": {"this_property": ["The learned potential PET-OMat, relaxations of a supercell with a vacancy (83 atoms, 1 defect position): 53 s on 16 vCPUs (Intel Xeon).", "r²SCAN relaxation in a fixed cell, 4 runs (2×2×2 k-mesh, spin-polarised): from 2.9 min (84 atoms, 5 steps) to 6.2 min (83 atoms, 8 steps) on 16 vCPUs (AMD EPYC), summing to 18 min.", "r²SCAN single point, 5 runs (spin-polarised): from 15 s (14 atoms, 216 k-points) to 6.3 min (83 atoms, 36 k-points) on 16 vCPUs (AMD EPYC), summing to 13 min.", "r²SCAN single point (14 atoms, 48 k-points, spin-polarised): 19 s on 4 vCPUs (AMD EPYC).", "Together these used 8.4 vCPU-hours.", "Its runs, timed or not, include those on the perfect crystal, but not any shared ones behind its element's energy."]}}